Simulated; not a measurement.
{"formula": "NiBr2", "space_group": "R-3m", "property": "Bader charges", "method": {"name": "r²SCAN+U+rVV10 (U = 2.4 eV on Ni), with Bader's analysis of the density", "program": "our DFT code", "known_error": "In our tests on over 100 crystals, our DFT code's and VASP's mean charges of an element differed by 0.01 e in the median, and by about 0.3 e at most, in perchlorates, where our DFT code's match a calculation with all the electrons."}, "notes": ["A Bader charge is not an oxidation state: in a salt it's usually smaller, and in an alloy it also counts how the atoms share the space.", "Our own script averages the atoms' charges, and gives any maximum of the density on a bond between two like atoms of a non-metal or metalloid to those atoms.", "The remaining notes are on the crystal's structure and ground state.", "In our tests on five chlorides and bromides, the gap in r²SCAN with a U was up to 1.5 eV too narrow.", "r²SCAN+U+rVV10 can choose the wrong magnetic order, or give one to a crystal that really has none."], "structure": {"cell": {"a": 3.658, "c": 18.377}, "sites": [["Ni", "3a", 0, 0, 0], ["Br", "6c", 0, 0, 0.2554]], "relaxed_in": "r²SCAN+U+rVV10 (U = 2.4 eV on Ni)", "starting_structure": "a measured one from the Crystallography Open Database"}, "values": {"mean_charges_e": {"Ni": 1.01, "Br": -0.5}, "mean_basin_volumes_Å3": {"Ni": 11.0, "Br": 30.0}}, "ground_state": {"method": "r²SCAN+U+rVV10", "program": "our DFT code", "energy_above_hull_meV_per_atom": 0, "magnetic_order": "antiferromagnetic"}, "run_times": {"this_property": ["Our DFT code, r²SCAN+U+rVV10 single point with Bader charges (6 atoms, 289 k-points, spin-polarised): 25 s on 4 vCPUs (AMD EPYC)."]}}